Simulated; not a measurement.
{"formula": "Ba2Au3Si", "space_group": "Pmm2", "property": "electric field gradients and quadrupole couplings", "method": {"name": "r²SCAN", "program": "dft", "known_error": "These runs use's own PAW data, which differ from the ground state's."}, "notes": ["The gradients are for atoms at rest. Vzz is the tensor's principal value of largest size. A coupling is the size of eQVzz/h, for the isotope's tabulated quadrupole moment Q (Stone, IAEA, INDC(NDS)-0833, 2021). A site's number counts its element's sites in the structure's order.", "Spin–orbit coupling is left out, which can move the gradients at and beside Au. In our tests it moved some heavy elements' by next to nothing, and Bi's in Bi₂Se₃ by over half."], "caution": "Some of these results are doubtful; see the notes after them.", "values": {"sites": {"Ba1": {"Vzz_1e21_V_per_m2": -6.9, "asymmetry": 0.6, "isotope": "137Ba", "quadrupole_coupling_size_MHz": 39.4, "highest_NQR_line_MHz": 20.8}, "Ba2": {"Vzz_1e21_V_per_m2": -8.51, "asymmetry": 0.87, "isotope": "137Ba", "quadrupole_coupling_size_MHz": 48.6, "highest_NQR_line_MHz": 27.2}, "Au1": {"Vzz_1e21_V_per_m2": 36.9, "asymmetry": 0.22, "Vzz_axis": "along a", "isotope": "197Au", "quadrupole_coupling_size_MHz": 487, "highest_NQR_line_MHz": 246}, "Au2": {"Vzz_1e21_V_per_m2": -49.4, "asymmetry": 0.59, "Vzz_axis": "along b", "isotope": "197Au", "quadrupole_coupling_size_MHz": 654, "highest_NQR_line_MHz": 345}, "Au3": {"Vzz_1e21_V_per_m2": -39.9, "asymmetry": 0.91, "Vzz_axis": "along c (towards a neighbouring Si)", "isotope": "197Au", "quadrupole_coupling_size_MHz": 528, "highest_NQR_line_MHz": 298}, "Si": {"Vzz_1e21_V_per_m2": -1.72, "asymmetry": 0.63}}}, "structure": {"cell": {"a": 4.552, "b": 4.593, "c": 7.999}, "sites": [["Ba", "1a", 0, 0, 0], ["Ba", "1b", 0, 0.5, 0.4917], ["Au", "1c", 0.5, 0, 0.3318], ["Au", "1c", 0.5, 0, 0.6923], ["Au", "1d", 0.5, 0.5, 0.1201], ["Si", "1d", 0.5, 0.5, 0.8063]], "relaxed_in": "r²SCAN", "starting_structure": "a calculated one from the Alexandria database"}, "ground_state": {"method": "r²SCAN", "program": "dft", "energy_above_hull_meV_per_atom": 46, "magnetic_order": "none"}, "notes_on_the_results": {"notes": ["By Löwdin's projections in the DFT code, Au1's d orbitals hold 9.75 electrons, and dxy + dx²−y² − (dxz + dyz)/2 − dz² is +0.01, with z along the axis of Vzz; Au2's d orbitals hold 9.62 electrons, and dxy + dx²−y² − (dxz + dyz)/2 − dz² is +0.11, with z along the axis of Vzz; Au3's d orbitals hold 9.68 electrons, and dxy + dx²−y² − (dxz + dyz)/2 − dz² is +0.06, with z along the axis of Vzz. These counts move charge from anions to cations, so they compare only between sites with like neighbours, and to about 0.03 electron. A positive imbalance makes Vzz more positive, but uneven p orbitals, which aren't counted, often outweigh it.", "The gradient at Au1, Au2 and Au3 is less sure than the known error says. Those of linear gold(I) were 11 to 38% too small, and those of square-planar gold(III) up to 1.9 mm/s off, most of all where the measured one is near zero.", "At Ba1, Ba2 and Si, a coarser mesh of k-points may change the gradient by up to a quarter, or by 0.04 × 10²¹ V/m² where it is small.", "Where the asymmetry is near 1, Vzz's sign and axis say little.", "The remaining notes are on the crystal's structure and ground state.", "Another structure of this formula, one from Alexandria in space group Fmmm, lies 7 meV per atom below the crystal."]}, "run_times": {"this_property": ["r²SCAN single point with electric field gradients (6 atoms, 2,366 k-points): 4.3 min on 4 vCPUs (Intel Xeon).", "r²SCAN single point with electric field gradients on a coarser k-mesh as a check (6 atoms, 1,176 k-points): 33 s on 4 vCPUs (Intel Xeon).", "r²SCAN single point (6 atoms, 540 k-points): 36 s on 4 vCPUs (AMD EPYC).", "Together these used 22 vCPU-minutes."]}}